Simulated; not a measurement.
{"formula": "Nb3Mn3N", "space_group": "I4_1md", "property": "magnetic ground state among collinear orders", "method": {"name": "r²SCAN", "program": "dft", "known_error": "On metals of V to Ni other than oxides and halides in our tests, it told rightly whether a magnet has a net moment or is an antiferromagnet in 82 of 96, made strong magnets' net moments 14% too large on average, and gave moments to 13 of 22 that have no magnetic order. Its competing phases and elements may have used any of our builds. Put on one zero, their energies agreed within 0.13 meV per atom in nine of ten, but about one magnetic run in fifty ended in another state."}, "notes": ["The moments are spins alone, and a site's is that within a sphere whose radius is about 0.4 of its atom's shortest bond.", "A label such as Nb3 counts that element's sites, in the structure's order.", "The polarisation is averaged over about 0.1 eV.", "Moments that are too large can reverse the polarisation's sign, as they do in iron.", "In our tests r²SCAN made most magnetic metals' net moments too large, a few by over half. A weak moment can be several times too large, and even a large one may not be real.", "r²SCAN's large moments on Mn made several metals' volumes over 5% too large in our tests."], "caution": "Some of these results are doubtful; see the notes after them.", "structure": {"cell": {"a": 8.228, "c": 11.615}, "sites": [["Nb", "4a", 0, 0, 0], ["Nb", "4a", 0, 0, 0.3779], ["Nb", "16c", 0.1842, 0.1885, 0.178], ["Mn", "8b", 0, 0.1689, 0.5942], ["Mn", "8b", 0, 0.2377, 0.8109], ["Mn", "8b", 0, 0.3403, 0.0041], ["N", "8b", 0, 0.2465, 0.306]], "relaxed_in": "r²SCAN", "starting_structure": "a calculated one from the Alexandria database"}, "values": {"magnetic_order": "ferrimagnetic", "kind_of_order_is_decided_in_this_method": true, "net_moment_μB_per_formula_unit": 2.75, "magnetisation_T": 0.33, "site_moments_μB": {"Nb3": -0.1, "Nb1": -0.06, "Nb2": -0.29, "Mn2": 3.15, "Mn3": -3.0, "Mn1": 3.34}, "spin_polarisation_at_fermi_level_percent": 28, "list_of_orders": [{"order": "spins opposed in 2/3 of the Mn–Mn pairs at 2.51 Å, 2/3 at 2.68 Å and 1/3 at 4.23 Å", "energy_meV_per_magnetic_atom": -119}, {"order": "the ground state's order (spins opposed in half of the Mn–Mn pairs at 2.51 Å, 2/3 at 2.68 Å and 1/3 at 4.23 Å)", "energy_meV_per_magnetic_atom": -118}, {"order": "spins opposed in 2/3 of the Mn–Mn pairs at 2.51 Å, 2/3 at 2.68 Å and 2/3 at 4.23 Å", "energy_meV_per_magnetic_atom": -112}, {"order": "spins opposed in all of the Mn–Mn pairs at 2.51 Å, none at 2.68 Å and none at 4.23 Å", "energy_meV_per_magnetic_atom": -85}, {"order": "parallel spins", "energy_meV_per_magnetic_atom": 0}]}, "ground_state": {"method": "r²SCAN", "program": "dft", "energy_above_hull_meV_per_atom": 0}, "notes_on_the_results": {"notes": ["By their coarse meshes of k-points, the list's energies can be several meV off.", "The crystal's relaxation began in space group Fd-3m with 28 atoms in the primitive cell, and didn't keep that symmetry.", "Spins are opposed in all of the Mn2–Mn3 pairs at 2.40 Å and in all at 2.45 Å.", "This is the lowest state found from 45 collinear starts. The list's distances and energies, per Mn, are from rougher runs with fewer k-points, on one structure from earlier in the search, far from the final one. With the two compared states relaxed and with the full k-points, this state lies 118 meV per Mn below parallel spins. The order that is lowest in the list ends 30 meV per Mn above this one. The list leaves out further states, from −57 up."]}}